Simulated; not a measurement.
{"formula": "Fe3(BO3)2", "space_group": "Pnnm", "property": "refractive index and optical absorption", "method": {"name": "r²SCAN+U by independent particles, moved to HSE06's gap, without excitons, local fields, phonons or spin–orbit coupling", "program": "dft", "known_error": "We have no test on magnets, and in our tests on 54 other crystals with direct gaps over 1.2 eV, it missed the refractive index measured below the gap by 3% on average."}, "notes": ["In a magnet one shift for all transitions is crude, and those within an ion's own shell, which colour many such crystals, are missing.", "The onsets share the error of HSE06's gap. In our tests on 44 magnetic insulators of 3d metals, HSE06 missed the measured gap, mostly an edge of absorption, by 0.7 eV on average, and was usually too wide.", "The remaining notes are on the crystal's structure and ground state.", "In our tests on oxides, the gap in r²SCAN with a U missed measured ones by 0.5 eV on average, and was about as often too wide as too narrow.", "r²SCAN+U can choose the wrong magnetic order, or give one to a crystal that really has none."], "caution": "The crystal's structure or ground state is in some doubt; see the notes after the results.", "values": {"refractive_index_at_long_wavelengths": 1.85, "electronic_permittivity": 3.42, "refractive_index_at_589_nm": 1.88, "refractive_index_at_589_nm_by_polarisation": {"along a": 1.9, "along b": 1.87, "along c": 1.88}, "birefringence_at_long_wavelengths": 0.03, "birefringence_at_589_nm": 0.03, "abbe_number": 39, "onset_of_direct_absorption_at_1_per_μm_eV": 3.94, "onset_above_band_gap_eV": 0.78, "onset_of_direct_absorption_at_10_per_μm_eV": 5.23, "direct_absorption_at_589_nm_per_μm": 0, "efficiency_of_an_ideal_solar_cell_0.5_μm_thick_by_direct_absorption_percent": 0.3}, "structure": {"cell": {"a": 4.598, "b": 5.542, "c": 8.591}, "sites": [["Fe", "2a", 0, 0, 0], ["Fe", "4f", 0, 0.5, 0.189], ["B", "4g", 0.4581, 0.2582, 0], ["O", "4g", 0.2496, 0.6926, 0], ["O", "8h", 0.1953, 0.7195, 0.363]], "relaxed_in": "r²SCAN+U (U = 2.5 eV on Fe)", "starting_structure": "a calculated one from the Open Quantum Materials Database"}, "ground_state": {"method": "r²SCAN+U", "program": "dft", "energy_above_hull_meV_per_atom": 5, "magnetic_order": "antiferromagnetic"}, "notes_on_the_results": {"notes": ["Every transition is moved up by 0.57 eV, which makes the least direct gap 3.23 eV, as in HSE06. The band gap in HSE06 is 3.16 eV, and without phonons nothing is absorbed between the two.", "The transition across r²SCAN+U's least direct gap, at Γ, is weak: its Kane energy 2|p|²/m is 0.02 eV, as a mean over polarisations (0.00 along a, 0.00 along b and 0.05 along c). No transition at that point up to 3.0 eV higher has a mean Kane energy of 1 eV.", "Direct absorption that is under 1 per μm, but can still matter in a thick piece, begins at the least direct gap of 3.23 eV.", "Some polarisation reaches 1 per μm at 3.75 eV, and at 3.98 eV all of them do, a spread of 0.23 eV. By axis, it is first reached at 3.75 eV along a, 3.79 eV along b and 3.98 eV along c. In between, the strongest absorption falls back to 1.2 per μm, at 3.97 eV.", "Up to 10 eV, the mean ε₂, smoothed by 0.1 eV, has a peak of 3.5 at 8.3 eV.", "Sunlight (AM1.5G) offers 1.2 mA/cm² above the band gap of 3.16 eV, of which a film 500 nm thick on a mirror, with no reflection at its front, absorbs 0.1 by direct transitions. With only the radiative loss of a perfect absorber with that gap, a film's efficiency would be 0.3%.", "The remaining notes are on the crystal's structure and ground state.", "The lowest calculated mixture of competing phases rests on the fitted energy of Fe, with which that metal's compounds are usually off by 0.1 eV for each of its atoms, and seldom by over 0.3. Alloys and other metal-rich compounds of Fe are left out in r²SCAN+U, and one of them might lower the mixture."]}, "run_times": {"this_property": ["HSE06 single point with band energies (22 atoms, 32 k-points, bands at 2 k-points, spin-polarised): 60 s on 16 vCPUs (AMD EPYC).", "r²SCAN+U single point with independent-particle optics (22 atoms, 180 k-points, 90-point k-mesh for the optics, 174 bands, k·p interpolation between the k-points, spin-polarised): 53 s on 16 vCPUs (AMD EPYC).", "r²SCAN+U single point with independent-particle optics (22 atoms, 180 k-points, 1 k-point for the optics, 62 empty bands, spin-polarised): 83 s on 16 vCPUs (AMD EPYC).", "Together these used 52 vCPU-minutes."]}}